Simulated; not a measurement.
{"formula": "K2TiMo3O12", "space_group": "R-3m", "property": "band gap", "method": {"name": "HSE06, without phonons or spin–orbit coupling, but for the values that name the coupling", "program": "dft", "known_error": "In our tests on 25 oxides of early transition metals to which it gave 2 to 4 eV, HSE06 missed the measured gap, mostly an edge of absorption, by 0.4 eV on average, and was usually too wide."}, "notes": ["HSE06's band edges were sought on its k-mesh, at points where the ground state's bands lie at or near their edges, and where its own levels pointed to a narrower gap. So a place that symmetry doesn't fix is usually taken from those bands, and is only rough.", "Coordinates of k are in the reciprocal axes of the conventional cell."], "values": {"band_gap_eV": 3.15, "gap_type": "indirect", "valence_top_at": "near k = (0.2, 0.4, 1)", "conduction_bottom_at": "Γ", "least_direct_gap_eV": 3.18, "least_direct_gap_at": "near k = (0.35, 0.35, 0)", "band_gap_with_spin_orbit_eV": 3.11}, "structure": {"cell": {"a": 7.263, "c": 17.538}, "sites": [["K", "6c", 0, 0, 0.3483], ["Ti", "3a", 0, 0, 0], ["Mo", "9d", 0.5, 0, 0.5], ["O", "18h", 0.1223, 0.8777, 0.1888], ["O", "18h", 0.125, 0.875, 0.9354]], "relaxed_in": "r²SCAN", "starting_structure": "a calculated one from the Alexandria database"}, "ground_state": {"method": "r²SCAN", "program": "dft", "energy_above_hull_meV_per_atom": 82, "band_gap_eV": 2.27, "magnetic_order": "none"}, "notes_on_the_results": {"notes": ["The gap with spin–orbit coupling is HSE06's, less the 0.04 eV that the coupling takes from the gap in r²SCAN on this structure."]}, "run_times": {"this_property": ["HSE06 single point with band energies (18 atoms, 50 k-points, bands at 5 k-points): 53 s on 16 vCPUs (Intel Xeon).", "r²SCAN+SOC single point with band energies (18 atoms, 50 k-points, with a search for the band edges over many further k-points): 19 s on 16 vCPUs (Intel Xeon).", "Together these used 19 vCPU-minutes.", "Of these, the runs added for a study of the band edges with spin–orbit coupling (methods run: r²SCAN+SOC) used 5.1 vCPU-minutes.", "A calculation may also rest on runs that weren't added for it."]}}